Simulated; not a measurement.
{"formula": "CaAuGe2", "space_group": "Cmcm", "property": "relaxed structure and formation energy", "method": {"name": "r²SCAN", "program": "our DFT code", "known_error": "On alloys and other crystals with few anions or none in our tests, it missed measured formation enthalpies by 0.05 eV per atom and volumes by 1.5% on average. Its competing phases and elements may have used any of our builds. Put on one zero, their energies agreed within 0.13 meV per atom in nine of ten, but about one magnetic run in fifty ended in another state."}, "notes": ["A learned potential took the relaxation's first steps, and DFT finished it. No distortion of lower symmetry was looked for, except any that an order of spins or orbitals brings, so the crystal may be unstable against one.", "The values with spin–orbit coupling rest on a further run, with no atom moved. All the others leave it out. In our tests on six compounds, our DFT code and VASP differed by 0.01 eV per atom on average in the coupling's effect on the formation energy.", "The hull is built from a list of measured and predicted phases of these elements, in the same method. Most of those were relaxed by a learned potential and then loosely by DFT, which in a few left the potential's cell as it was.", "In our tests the cohesive energies of 22 transition metals missed by 0.4 eV per atom on average, and a compound carries its elements' errors in proportion.", "The states at the Fermi level are averaged over about 0.1 eV.", "A label such as Ge1 counts that element's sites, in the structure's order.", "The formation energy is relative to fcc Ca, fcc Au and diamond Ge.", "Our list of phases has no other structure of this formula, so none was compared."], "values": {"formation_energy_eV_per_atom": -0.486, "energy_above_hull_meV_per_atom": 104, "cohesive_energy_eV_per_atom": 3.8, "band_gap_eV": 0.0, "states_at_fermi_level_per_eV_per_atom": 0.27, "unenhanced_sommerfeld_coefficient_mJ_per_K2_per_mol_of_atoms": 0.64, "density_g_per_cm3": 7.42, "volume_Å3_per_atom": 21.39, "magnetic_order": "none", "formation_energy_with_spin_orbit_eV_per_atom": -0.502, "band_gap_with_spin_orbit_eV": 0.0, "states_at_fermi_level_with_spin_orbit_per_eV_per_atom": 0.28, "dimensions_of_bonding": 3, "is_polar": false, "nearest_neighbours_Å": {"Ge–Ge": 2.45, "Au–Ge": 2.47, "Ca–Au": 3.25}, "neighbours": {"Ca": "4 Au at 3.25 Å and 10 Ge at 3.26 to 3.64 Å", "Au": "5 Ge (1 at 2.47, 2 at 2.65 and 2 at 2.67 Å) and 4 Ca at 3.25 Å", "Ge1": "2 Ge at 2.45 Å, 1 Au at 2.47 Å and 6 Ca (4 at 3.26 and 2 at 3.40 Å)", "Ge2": "4 Au (2 at 2.65 and 2 at 2.67 Å), 4 Ge at 3.01 Å and 4 Ca (2 at 3.42 and 2 at 3.64 Å)"}, "lowest_mixture_of_other_formulas": [{"formula": "CaAuGe", "space_group": "Pnma", "share_of_atoms": 0.75, "formation_energy_eV_per_atom": -0.788, "structure_is_from": "the Materials Project"}, {"formula": "Ge", "share_of_atoms": 0.25}], "energy_above_that_mixture_meV_per_atom": 104}, "structure": {"cell": {"a": 4.402, "b": 18.97, "c": 4.099}, "sites": [["Ca", "4c", 0, 0.1013, 0.25], ["Au", "4c", 0, 0.3342, 0.25], ["Ge", "4c", 0, 0.4644, 0.25], ["Ge", "4c", 0, 0.7542, 0.25]], "relaxed_in": "r²SCAN", "before_relaxation": {"source": "a calculated one from the Alexandria database", "space_group": "Cmcm", "cell": {"a": 4.308, "b": 19.14, "c": 4.269}, "sites": [["Ca", "4c", 0, 0.1013, 0.25], ["Au", "4c", 0, 0.3362, 0.25], ["Ge", "4c", 0, 0.467, 0.25], ["Ge", "4c", 0, 0.7504, 0.25]]}}, "notes_on_the_results": {"notes": ["No moments survive from a start with parallel spins."]}, "run_times": {"relaxation_and_ground_state": ["The learned potential PET-MAD, first guess at the structure, which DFT may not use (8 atoms): 17 s on 4 vCPUs (AMD EPYC).", "Our DFT code, r²SCAN single point, 4 runs (8 atoms): from 8 s (243 k-points, light settings) to 20 s (512 k-points) on 4 vCPUs (Intel Xeon), summing to 62 s.", "Our DFT code, r²SCAN relaxation, 2 runs (8 atoms): 11 s (280 k-points, 8 steps) and 15 s (512 k-points, 6 steps) on 16 vCPUs (AMD EPYC).", "Our DFT code, r²SCAN single point with band energies (8 atoms, 270 k-points, bands at 238 k-points): 11 s on 16 vCPUs (AMD EPYC).", "Our DFT code, r²SCAN single point with density of states (8 atoms, 140 k-points, 1,120-point k-mesh for the density of states): 9 s on 16 vCPUs (AMD EPYC).", "Our DFT code, r²SCAN+SOC single point with density of states (8 atoms, 140 k-points, 1,120-point k-mesh for the density of states): 32 s on 16 vCPUs (AMD EPYC).", "Together these used 26 vCPU-minutes."]}}